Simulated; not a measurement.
{"fragment": "Hdmpd", "formula": "C7H12", "abbreviations": {"Hdmpd": "2,4-dimethyl-1,3-pentadiene, C7H12"}, "face": "Ru(10-11)", "about": "Part of a network of reactions for the thermal atomic layer deposition of Ru on itself. The slab was cut from the crystal at rev-vdW-DF2's lattice (a = 2.711, c = 4.276 Å), and is 6.5 Å thick, with its lowest 50% of atoms held. In rev-vdW-DF2 its surface energy is 10% above that of the lowest face that was tried, (0001). In rev-vdW-DF2's tests of this slab with Cl, CO and an adatom, a finer k-mesh than the energies' moved an energy of adsorption by up to 0.02 eV (1.0%), a wider cell (where the site was the same) by 0.008 eV (0.4%), and more held layers by 0.09 eV (4.8%), where the percentages are of those energies' mean size.", "method": "Plane-wave PAW DFT. rev-vdW-DF2 made the structures and vibrations, from starts that learned potentials proposed, and r²SCAN+rVV10, optB88-vdW and RPBE are single points on those structures. optB88-vdW is close kin to rev-vdW-DF2, so their agreement shows little, and RPBE has no dispersion, so it binds large fragments too weakly. A star marks what is adsorbed. Each fragment is alone in its cell on a clean face, where a film that grows is crowded and rough. Energies are electronic, with no zero-point energy unless they say so. The slab is Ru56, with its lowest 28 atoms held, in a cell of 0.93 nm² by 25 Å, with a dipole correction. Its k-mesh is 2×2 shifted for structures and 3×3 for energies, which are extrapolated from a Gaussian smearing of 0.2 eV. Each energy had a search for lower electronic states. rev-vdW-DF2's also tested for a magnet, and the other methods have spin only where it found one. Free molecules and solids were relaxed in rev-vdW-DF2 too, in cells and meshes of their own, and each method has one cutoff for them and the slab. Atoms count as bonded within 1.22 times the sum of their covalent radii plus 0.1 Å, and hollows of different stacking aren't told apart. Wavenumbers are with the slab held still, so by the reduced mass the stretch of a bond to one of its atoms is too low, by up to about half where that atom is much the lighter.", "search": "The learned potential PET-MAD relaxed 112 starts, which were made by docking it at random sites. It then tried 96 changes to the lowest. Another learned potential relaxed 144 more starts. DFT relaxed 5 of the proposed structures.", "known_errors": ["Against 9 binding energies of H, O and small molecules on Ru, Rh and Ir, derived from measurements, the mean absolute error was 0.33 eV (29% of the mean size) in rev-vdW-DF2, 0.49 (43%) in r²SCAN+rVV10, 0.33 (29%) in optB88-vdW and 0.29 (25%) in RPBE. In rev-vdW-DF2, all of them were too strong. RPBE's error is mostly that of NH₃ and two alkanes, which it binds too weakly or not at all. In rev-vdW-DF2, 7 differences between them of over 0.2 eV (0.61 on average) were 25% off, and 100% had the right sign. So rev-vdW-DF2 missed our pass mark (0.2 eV and 25%, with differences under 50% off and 85% right in sign). Trends between faces are barely tested. No measured case had a halogen, a precursor or a large ligand, or was on Mo or a compound.", "A random 75 early fragments were searched again, about three times as hard and from another seed. In rev-vdW-DF2 that found a state over 0.1 eV lower (3% of a mean formation energy) in 6 of them, by at most 0.8 eV. The larger ones among them had had about 50 to 65 starts on PET-MAD, where later ones have 112."], "first_starts_that_became_something_else_on_PET-MAD": {"CH3C(CH)CHC(CH3)CH3* + H*": 1}, "adsorption_energy_eV": {"reaction": "Hdmpd(g) → Hdmpd*", "rev-vdW-DF2": -2.76, "r²SCAN+rVV10": -3.2, "optB88-vdW": -2.66, "RPBE": -0.79, "range": "2.41 eV, 102% of their mean size (0.54 eV without RPBE)", "signs": "agree"}, "formation_energy_eV": {"reaction": "7 CH4(g) → Hdmpd* + 8 H2(g)", "rev-vdW-DF2": 3.64, "r²SCAN+rVV10": 4.01, "optB88-vdW": 3.69, "RPBE": 6.46, "range": "2.82 eV, 63% of their mean size (0.37 eV without RPBE)", "signs": "agree"}, "desorption": {"about": "Whole, by detailed balance with an ideal gas, assuming that every collision sticks with no barrier, on 15 sites a nm². It may react sooner. The adsorbate's atoms vibrate harmonically on a rigid slab, with imaginary modes and those under 50 cm⁻¹ raised to that, which understates the entropy of what is loosely bound.", "°C": [200, 300, 400], "rev-vdW-DF2_zero_point_change_on_adsorbing_eV": -0.05, "free_energy_of_adsorption_at_10_Pa_eV": {"rev-vdW-DF2": [-1.33, -1.02, -0.72], "r²SCAN+rVV10": [-1.77, -1.46, -1.16], "optB88-vdW": [-1.23, -0.92, -0.61], "RPBE": [0.64, 0.95, 1.26]}, "log10_rate_constant_per_s": {"rev-vdW-DF2": [-10.3, -5.1, -1.5], "r²SCAN+rVV10": [-15.0, -9.0, -4.8], "optB88-vdW": [-9.2, -4.2, -0.7], "RPBE": [10.8, 12.2, 13.3], "range": [25.8, 21.2, 18.1], "range_without_RPBE": [5.8, 4.8, 4.1]}}, "in_rev-vdW-DF2": {"bonded": "C to 2 Ru; H to 1 Ru; C to 1 Ru (×3)", "bonds_to_the_slab_Å": {"C1–Ru(s)": [2.18, 2.34], "H2–Ru(s)": [1.98], "C4–Ru(s)": [2.19], "C9–Ru(s)": [2.22], "C11–Ru(s)": [2.22]}, "own_bonds_Å": {"C1–H2": 1.15, "C1–C4": 1.45, "C4–C5": 1.52, "C4–C9": 1.47, "C9–C11": 1.43, "C11–C12": 1.51, "C11–C16": 1.51}, "bader_charge_e": -0.39, "bader_charges_e": {"C1": -0.24, "C4": -0.07, "C5": 0.04, "C9": -0.12, "C11": -0.08, "C12": 0.02, "C16": 0.0}, "work_function_eV": {"clean": 5.2, "with_it": 4.11}, "d_band_centre_of_the_bonded_atoms_when_clean_eV": -1.38, "largest_move_of_a_slab_atom_Å": 0.14, "wavenumbers_cm-1": "59 90 99 158 169 175 187 227 288 304 313 345 363 384 439 473 515 558 711 732 817 840 924 941 958 980 998 1024 1026 1060 1130 1215 1245 1290 1334 1341 1348 1354 1376 1393 1405 1424 1433 1445 1461 2442 2652 2875 2890 2905 2911 2928 2975 2999 3005 3034 3047", "poses_and_their_eV_above_it_on_the_structures_mesh": [["C to 2 Ru; H to 1 Ru; C to 1 Ru (×3)", 0.0], ["C to 3 Ru; C to 1 Ru (×3)", 0.08], ["C to 2 Ru (×2); H to 1 Ru (×2); C to 1 Ru (×2)", 0.1], ["C to 2 Ru (×2); C to 1 Ru (×2)", 0.14], ["C to 2 Ru; H to 1 Ru; C to 1 Ru (×3)", 0.21]], "structure_Å": "C1 0.00 0.00 1.75; H2 1.04 0.48 1.73; H3 0.05 -1.00 2.19; C4 -1.07 0.88 2.19; C5 -2.02 0.31 3.23; H6 -2.03 -0.79 3.17; H7 -1.68 0.60 4.24; H8 -3.05 0.65 3.10; C9 -0.80 2.32 2.12; H10 0.28 2.57 2.19; C11 -1.69 3.42 2.29; C12 -3.12 3.28 2.77; H13 -3.70 4.18 2.51; H14 -3.14 3.18 3.88; H15 -3.65 2.42 2.33; C16 -1.08 4.75 2.70; H17 -1.24 4.93 3.78; H18 -0.01 4.80 2.49; H19 -1.60 5.62 2.21; Ru(s) 1.23 0.25 -0.23; Ru(s) -1.44 0.26 0.13; Ru(s) -1.43 3.04 0.12"}, "run_times": ["a search for a fragment's poses with the learned potential PET-MAD (75 atoms): 595 s on 16 vCPUs (Intel Xeon).", "relaxations with a learned potential, and not DFT (75 atoms): 24 s on one shared H100.", "rev-vdW-DF2 relaxation of a slab, 6 runs (56 to 75 atoms): 27 to 706 s each on 16 vCPUs (AMD EPYC, Intel Xeon).", "rev-vdW-DF2 single point on a slab, with a search for lower electronic states, 4 runs (56 to 75 atoms): 19 to 386 s each on 16 vCPUs (AMD EPYC).", "r²SCAN+rVV10 single point on a slab, with a search for lower electronic states, 2 runs (56 to 75 atoms): 107 to 209 s each on 16 vCPUs (AMD EPYC).", "optB88-vdW single point on a slab, with a search for lower electronic states, 2 runs (56 to 75 atoms): 40 to 68 s each on 16 vCPUs (AMD EPYC, Intel Xeon).", "RPBE single point on a slab, with a search for lower electronic states, 2 runs (56 to 75 atoms): 29 to 42 s each on 16 vCPUs (AMD EPYC, Intel Xeon).", "rev-vdW-DF2 force constants of an adsorbate by finite differences in the DFT code, 4 runs (75 atoms): 400 to 1,593 s each on 16 vCPUs (AMD EPYC, Intel Xeon)."]}